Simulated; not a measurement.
{"formula": "BaIrZn2In", "space_group": "P4/mmm", "property": "plasma frequency and Fermi velocity", "method": {"name": "r²SCAN", "program": "The DFT code and BoltzTraP2 26.3.1", "known_error": "In our tests on 28 metals, its plasma frequencies missed the measured ones by 13% in the median and were mostly too high, most of all in the magnets Fe and FeSn, at 1.7 and 2.6 times the measured."}, "notes": ["BoltzTraP2 interpolated the bands from 14375 irreducible k-points. The sums over the Fermi surface are at 300 K, without spin–orbit coupling. The plasma frequency is Drude's, unscreened. All electrons are taken to have one mean free path λ, which isn't calculated. Correlations that make electrons heavier are left out."], "values": {"plasma_frequency_eV": 2.97, "rms_fermi_velocity_1e5_m_per_s": 4.24, "resistivity_times_mean_free_path_1e-16_ohm_m2": 28.3, "lowest_plasma_frequency_eV": 2.87, "highest_plasma_frequency_eV": 3.02, "resistivity_times_mean_free_path_along_best_axis_1e-16_ohm_m2": 25.7, "resistivity_times_mean_free_path_along_worst_axis_1e-16_ohm_m2": 35.4}, "structure": {"cell": {"a": 4.944, "c": 5.081}, "sites": [["Ba", "1a", 0, 0, 0], ["Ir", "1d", 0.5, 0.5, 0.5], ["Zn", "2e", 0, 0.5, 0.5], ["In", "1c", 0.5, 0.5, 0]], "relaxed_in": "r²SCAN", "starting_structure": "a calculated one from the Alexandria database"}, "ground_state": {"method": "r²SCAN", "program": "dft", "energy_above_hull_meV_per_atom": 38, "magnetic_order": "none"}, "notes_on_the_results": {"notes": ["The plasma frequency is 3.02 eV in the ab plane and 2.87 along c, with a root mean square of 2.97. On their own k-mesh, these sums have 0.47 states per eV and atom at the Fermi level.", "The resistivity times λ is 25.7 × 10⁻¹⁶ Ω m² in the ab plane and 35.4 along c, with a harmonic mean of 28.3."]}, "run_times": {"this_property": ["r²SCAN single point with band energies, 8 runs (5 atoms, 360 k-points): from 11 s (bands at 70 k-points) to 25 s (bands at 320 k-points) on 4 vCPUs (AMD EPYC), summing to 2.5 min.", "r²SCAN single point with band energies, 12 runs (5 atoms, 360 k-points): from 7 s (bands at 392 k-points) to 24 s (bands at 2,334 k-points) on 16 vCPUs (AMD EPYC), summing to 3.8 min.", "BoltzTraP2, band interpolation and Boltzmann transport, 5 runs (5 atoms, 3 bands): from 6 s (70 irreducible k-points) to 54 s (2,548 irreducible k-points) on 4 vCPUs (AMD EPYC), summing to 88 s.", "BoltzTraP2, band interpolation and Boltzmann transport, 2 runs (5 atoms, 3 bands): 4.1 min (7,000 irreducible k-points) and 22 min (14,375 irreducible k-points) on 32 vCPUs (AMD EPYC).", "Together these used 15 vCPU-hours."]}}